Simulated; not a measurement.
{"formula": "CsV2O5", "space_group": "P2_1/c", "property": "orbital make-up of the electronic states", "method": {"name": "r²SCAN+U (U = 1 eV on V), with Löwdin's projections of the states", "program": "our DFT code", "known_error": "In our tests on eleven compounds of Cr to Ni, VASP's U, which acts on other orbitals than our DFT code's, gave the d states 1 to 9 points more of the valence edge, in one made the lowest empty state another band's, and moved the d states' centre up by up to 0.4 eV and the anion's p down by up to 0.6 in the five where those were compared, while another choice of orbitals often changes a share by 10 to 60% of itself."}, "notes": ["Our DFT code projects the states on free atoms' orbitals, made orthogonal by Löwdin's method, and our own script averages over energy, so counts and shares are approximate.", "A shell's centre is the mean energy of the middle 80% of its filled states, over all its element's atoms, and its marks are the means around their 10% and 90% points. Its count includes its share of the bonds, so a formally empty shell has one too.", "What a shell has below the lowest energy that is counted, as in the 2s bands of N, O and F, is left out, so its count can be short.", "Energies are from the valence-band top, and states are counted down to −12 eV, or −17 for Cs 5p. A shell may have gaps between its marks, so its centre is a mean and needn't be a level. Weight in a distant band can pull a mark far out, and the centre too.", "The U lowers the filled states of the shell that it acts on and raises the empty ones, so these figures depend on its size.", "The shares of the highest filled and the lowest empty state are means over any states that are degenerate with them. Those within 0.3 eV can differ, since a flatter band nearby can outweigh that state.", "The rest of the states lies in shells that aren't named, such as most elements' outer s, or in no orbital, as between the atoms. Most metals' empty p shells aren't projected on, so their neighbours' counts and shares take in part of that weight.", "The empty d shell of Cs isn't projected on, so the other atoms' shares take in part of that weight.", "These states are calculated without spin–orbit coupling, which would split Cs 5p.", "The remaining notes are on the crystal's structure and ground state.", "r²SCAN+U can choose the wrong magnetic order, or give one to a crystal that really has none.", "A U can give moments to a compound with one d electron that really has none, as it does the metal SrVO₃, and VO₂, whose ions really pair."], "caution": "The crystal's structure or ground state is in some doubt; see the notes after the results.", "values": {"filled_shells": {"Cs 5p": {"electrons_per_atom": 6.0, "centre_eV": -7.52, "lower_mark_eV": -7.7, "upper_mark_eV": -6.8}, "V 3d": {"electrons_per_atom": 3.0, "centre_eV": -4.1, "lower_mark_eV": -5.7, "upper_mark_eV": -0.7}, "O 2p": {"electrons_per_atom": 4.8, "centre_eV": -3.71, "lower_mark_eV": -5.6, "upper_mark_eV": -2.2}}, "shares_within_0.3_eV_of_the_valence_band_top_percent": {"V 3d": 80, "O 2p": 18, "the rest": 2}, "shares_within_0.3_eV_of_the_conduction_band_bottom_percent": {"V 3d": 76, "O 2p": 20, "the rest": 4}, "shares_of_the_highest_filled_state_percent": {"V 3d": 80, "O 2p": 19, "the rest": 2}, "shares_of_the_lowest_empty_state_percent": {"V 3d": 79, "O 2p": 18, "the rest": 3}}, "structure": {"cell": {"a": 7.206, "b": 9.827, "c": 7.8, "beta": 90.81}, "sites": [["Cs", "4e", 0.1064, 0.1242, 0.2276], ["V", "4e", 0.3775, 0.7054, 0.5116], ["V", "4e", 0.385, 0.0234, 0.6641], ["O", "4e", 0.169, 0.6799, 0.5832], ["O", "4e", 0.1782, 0.077, 0.6192], ["O", "4e", 0.3878, 0.6294, 0.3127], ["O", "4e", 0.4316, 0.6141, 0.9793], ["O", "4e", 0.4567, 0.1327, 0.859]], "relaxed_in": "r²SCAN+U (U = 1 eV on V)", "starting_structure": "a calculated one from the Materials Project"}, "ground_state": {"method": "r²SCAN+U", "program": "our DFT code", "energy_above_hull_meV_per_atom": 0, "magnetic_order": "antiferromagnetic"}, "notes_on_the_results": {"notes": ["The highest energy at which Cs 5p holds most of the states is −7.31 eV, and the next band begins 0.95 eV above that.", "The remaining notes are on the crystal's structure and ground state.", "The electrons with a U may settle in several states, and this is the lowest that a search found in this cell."]}, "run_times": {"this_property": ["Our DFT code, r²SCAN+U single point with density of states (64 atoms, 3×3×3 k-mesh, 6×6×6 k-mesh for the density of states, spin-polarised): 18 min on 16 vCPUs (AMD EPYC)."]}}